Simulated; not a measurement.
{"formula": "HfTi2N", "space_group": "Cmmm", "property": "surface energy and work function", "of": {"face": "(0 1 0)", "termination": "Ti, with HfN at 1.37 Å beneath it as cut"}, "method": {"name": "r²SCAN on a slab", "program": "dft", "known_error": "In our r²SCAN tests, work functions were 0.2 eV too low on average and up to 0.7 (37 faces of 16 crystals), and five elements' mean surface energies within 21% of measurement; compounds' are untested."}, "notes": ["The surface stress is rough: in our test on one face of a metal, it went from 0.8 to 1.9 N/m with the mesh and the thickness.", "The cut breaks 28.5 Hf–Ti (3.24 Å) and 14.3 Ti–Ti (2.74 Å) bonds per nm², for the two new faces together.", "The slab is bare and stoichiometric. A learned potential (PET-OMat) chose its cut and starting positions, from which r²SCAN relaxed it. A reconstruction may have been missed, and no other thickness was tried.", "The values leave out spin–orbit coupling."], "values": {"surface_energy_J_per_m2": 2.63, "work_function_eV": 3.42, "tensile_surface_stress_averaged_over_directions_N_per_m": 1.0, "outer_atoms_move_out_from_slab_middle_A": {"Ti": -0.04}}, "structure": {"cell": {"a": 4.6, "b": 8.459, "c": 3.047}, "sites": [["Hf", "2a", 0, 0, 0], ["Ti", "4j", 0, 0.3385, 0.5], ["N", "2b", 0.5, 0, 0]], "relaxed_in": "r²SCAN", "starting_structure": "a calculated one, made by putting other elements into a structure from the Materials Project or the Crystallography Open Database and relaxing it with the learned potential PET-OMat", "slab": {"atoms": 16, "thickness_A": 16.9, "surface_cell": {"a": 3.05, "b": 4.6, "gamma": 90.0}}}, "ground_state": {"method": "r²SCAN", "program": "dft", "energy_above_hull_meV_per_atom": 0, "magnetic_order": "none"}, "run_times": {"this_property": ["The learned potential PET-OMat, first guess at the structure, which DFT may not use (4 atoms): 7 s on 4 vCPUs (Intel Xeon).", "The learned potential PET-OMat, screening and relaxations of candidate slabs, 3 runs (at most 112 atoms): from 26 s (1 face) to 1.8 min (13 faces) on 16 vCPUs, summing to 3.0 min.", "r²SCAN relaxation in a fixed cell (28 atoms, 60 k-points, cell with vacuum, 5 steps): 4 s on one H100 GPU.", "r²SCAN single point, 3 runs: from 22 s (4 atoms, 3,654 k-points) to 2.0 min (28 atoms, 126 k-points, cell with vacuum) on 4 vCPUs, summing to 2.8 min.", "r²SCAN relaxation in a fixed cell, 3 runs (cell with vacuum, 5 steps): from 21 s (16 atoms, 96 k-points) to 40 s (32 atoms, 48 k-points) on 16 vCPUs (AMD EPYC), summing to 97 s.", "r²SCAN single point, 4 runs: from 16 s (8 atoms, 1,836 k-points) to 56 s (32 atoms, 108 k-points, cell with vacuum) on 16 vCPUs (AMD EPYC), summing to 2.2 min.", "r²SCAN single point (4 atoms, 3,456 k-points): 39 s on 4 vCPUs (AMD EPYC).", "Together these used 2.1 vCPU-hours and 4 s of an H100.", "These runs were for 4 cuts of its faces together."]}}